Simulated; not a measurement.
{"formula": "MgSnVF6", "space_group": "P-31c", "property": "electronic permittivity and Born charges", "method": {"name": "HSE06 perturbation theory, with the ions held, on the structure from r²SCAN+U (U = 1 eV on V), in its magnetic order", "program": "dft", "known_error": "In our tests of HSE06 on 15 magnetic insulators, beside four in which it gave no value or didn't finish, the electronic permittivity was typically 6% from the measured one, and no crystal's mean error was much over 10%, except in two compounds of Eu, whose values were 20 and 51% too high."}, "notes": ["The indices and the reflectance, at normal incidence, hold well below the gap and above the vibrations, and the polarisability is by Clausius and Mossotti's relation. A single permittivity is a mean over directions, and the single index and the reflectance follow from the mean electronic permittivity. The principal indices are listed lowest first, and the birefringence is their spread.", "Tensors have x along a and y in the plane of a and b, and a Born tensor is that of the atom at its site's listed position, with a row for each direction of the field.", "The structure's stability wasn't tested in HSE06.", "The values leave out spin–orbit coupling.", "The remaining notes are on the crystal's structure and ground state.", "In our tests on five chlorides and bromides, the gap in r²SCAN with a U was up to 1.5 eV too narrow. We have tested no fluoride, whose gap may be several eV too narrow.", "r²SCAN+U can choose the wrong magnetic order, or give one to a crystal that really has none."], "caution": "The crystal's structure or ground state is in some doubt; see the notes after the results.", "structure": {"cell": {"a": 5.38, "c": 10.131}, "sites": [["Mg", "2c", "1/3", "2/3", 0.25], ["Sn", "2b", 0, 0, 0], ["V", "2d", "2/3", "1/3", 0.25], ["F", "12i", 0.0132, 0.3668, 0.1429]], "relaxed_in": "r²SCAN+U (U = 1 eV on V)", "starting_structure": "a calculated one from the Alexandria database"}, "values": {"electronic_permittivity": 2.56, "refractive_index": 1.6, "principal_refractive_indices": [1.594, 1.594, 1.607], "birefringence": 0.013, "reflectance_below_the_gap": 0.053, "electronic_polarisability_Å3_per_formula_unit": 10.3, "electronic_permittivity_tensor": [[2.54, 0, 0], [0, 2.54, 0], [0, 0, 2.58]], "born_charges_e": [{"site": "Mg", "mean": 2.18, "tensor": [[2.25, 0, 0], [0, 2.25, 0], [0, 0, 2.06]]}, {"site": "Sn", "mean": 3.16, "tensor": [[3.03, -0.11, 0], [0.11, 3.03, 0], [0, 0, 3.42]]}, {"site": "V", "mean": 2.11, "tensor": [[2.17, 0, 0], [0, 2.17, 0], [0, 0, 1.99]]}, {"site": "F", "mean": -1.24, "tensor": [[-1.21, 0.28, 0.49], [0.23, -1.28, -0.56], [0.48, -0.56, -1.24]]}]}, "ground_state": {"method": "r²SCAN+U", "program": "dft", "energy_above_hull_meV_per_atom": 86, "magnetic_order": "ferromagnetic", "kind_of_order_is_decided_in_this_method": false}, "notes_on_the_results": {"notes": ["The remaining notes are on the crystal's structure and ground state.", "The magnetic order is undecided, since the lowest states are too close to rank with confidence.", "The gap depends on the order: in r²SCAN+U and on the same k-points, another state, with opposed spins and no net moment, has a gap that is 0.13 eV wider."]}, "run_times": {"this_property": ["HSE06 single point (18 atoms, 32 k-points, spin-polarised): 44 s on 16 vCPUs (AMD EPYC).", "HSE06 DFPT permittivity and Born charges with their ground state (18 atoms, 32 k-points, further k-points of its own for the field's response, spin-polarised): 4.3 min on 32 vCPUs (AMD EPYC).", "Together these used 2.5 vCPU-hours."]}}